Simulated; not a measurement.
{"formula": "Bi4Ta2O11", "space_group": "P-1", "property": "point defect", "of": {"defect": "O vacancy", "site": ["O", "2i", 0.4821, 0.4537, 0.685]}, "method": {"name": "r²SCAN supercell at one k-point, searched from several starting structures in PBEsol, corrected for its size, and set against HSE06's band edges", "program": "VASP 6.6.1, with our DFT code for the band edges and the permittivity, and pydefect 0.10.1 for the correction", "known_error": "Seven anion vacancies' levels were 0.6 eV from measured ones on average; formation energies were 0.5 eV off for Schottky and Frenkel pairs, nearly all in halides, and a like calculation of neutral oxygen vacancies was 0.8 eV off."}, "notes": ["The remaining notes are on the crystal's structure and ground state.", "With spin–orbit coupling a gap in r²SCAN is usually too narrow, so it needn't be nearer the real one than the gap without."], "caution": "Some of these results are doubtful; see the notes after them.", "structure": {"cell": {"a": 6.613, "b": 7.668, "c": 9.942, "alpha": 79.01, "beta": 89.57, "gamma": 89.87}, "sites": [["Bi", "2i", 0.0679, 0.0488, 0.3169], ["Bi", "2i", 0.1096, 0.5459, 0.3317], ["Bi", "2i", 0.2491, 0.8732, 0.023], ["Bi", "2i", 0.2644, 0.3749, 0.0196], ["Ta", "2i", 0.4105, 0.2024, 0.6906], ["Ta", "2i", 0.4155, 0.703, 0.6865], ["O", "2i", 0.0408, 0.0875, 0.1049], ["O", "2i", 0.0947, 0.6131, 0.118], ["O", "2i", 0.1316, 0.2576, 0.651], ["O", "2i", 0.1315, 0.6565, 0.673], ["O", "2i", 0.2832, 0.2691, 0.2623], ["O", "2i", 0.2862, 0.8542, 0.2629], ["O", "2i", 0.3428, 0.9464, 0.713], ["O", "2i", 0.3884, 0.1754, 0.8947], ["O", "2i", 0.4123, 0.6335, 0.9014], ["O", "2i", 0.4821, 0.4537, 0.685], ["O", "2i", 0.4941, 0.7823, 0.4998]], "relaxed_in": "r²SCAN", "starting_structure": "a calculated one from the Materials Project"}, "values": {"host_band_gap_eV": 4.06, "stable_charges": [2, 0], "further_charges_may_be_stable": true, "transition_levels": [{"charges": "+2/0", "above_valence_band_eV": 2.77, "below_conduction_band_eV": 1.29}], "formation_energy_with_fermi_level_at_valence_band_top_eV": {"+2": -3.45, "+1": -0.55, "0": 2.09}, "formation_energy_with_fermi_level_in_mid_gap_eV": 0.61, "growth_for_these_energies": {"favours_the_defect": "most", "chemical_potentials_from_elements_at_0_K_eV": {"O": -2.19}, "in_equilibrium_with": ["elemental Bi", "solid BiTaO₄ from the Materials Project"]}, "opposite_growth": {"chemical_potentials_from_elements_at_0_K_eV": {"O": -1.1}, "in_equilibrium_with": ["O₂ gas at 1000 K and 1 bar"], "adds_to_formation_energy_eV": 1.09}, "capture_of_a_carrier": {"charge_before": 0, "captures": "hole", "zero_phonon_line_eV": 2.64, "relaxation_energy_eV": 0.75, "mean_phonon_energy_meV": 36, "huang_rhys_factor": 20.9, "classical_barrier_to_nonradiative_capture_eV": 1.19, "emission_peak_if_radiative_eV": 1.89, "emission_width_at_300_K_eV": 0.5}}, "ground_state": {"method": "r²SCAN", "program": "our DFT code", "energy_above_hull_meV_per_atom": 0, "magnetic_order": "none"}, "notes_on_the_results": {"notes": ["Charges from +2 to 0 were calculated, in a supercell of 68 atoms whose images lie 10.1 Å apart. There, at one mean-value k-point, away from Γ, VASP relaxed nine defect structures with PBEsol, and then, with r²SCAN, the best at each charge that the defect held. A relaxation stops, often at its first step in the second functional, once it is predicted to gain under 4 meV more in the first or 8 meV in the second, and that gain is counted. One that runs out of steps may have up to 50 meV left. The size correction (after Kumagai and Oba) uses a static permittivity of 33 to 89 by axis. Of three sites it is on the one that is lowest at a charge of +2, by 0.36 and 0.70 eV in PBEsol. Its other charges were started only there, and on another site its levels may differ. Of the eleven sites that O has, only three were calculated.", "Aligned by the mean electrostatic potential, HSE06's valence-band top lies 0.52 eV below r²SCAN's, and its conduction-band bottom 0.25 eV above r²SCAN's, whose gap is 3.29 eV with the supercell's settings. These values leave out spin–orbit coupling, which narrows the ground state's gap by 0.38 eV. Unless it is said below, a deep level stays put while those edges move, so its depth changes by that edge's shift.", "The level (+2/0) takes more than one electron at once (negative U), and there the charge +1 lies 0.13 eV higher.", "At a charge of +2, one O atom nearby moves 2.4 Å, into the empty site (so that the vacancy is then on that atom's site), and then has 2 Ta at 1.96 to 2.02 Å. At a charge of 0, one O atom nearby moves 2.6 Å, into the empty site (so that the vacancy is then on that atom's site), and then has 2 Ta at 1.96 to 2.00 Å.", "At a charge of 0 the defect can capture a hole from the valence-band top, which frees 2.64 eV. The atoms then move, by 4.8 amu^½ Å in mass-weighted distance, and give 0.75 eV to phonons, so the emission peaks at 1.89 eV. Of that relaxation, 0.24 eV is the correction for the cell's size, mostly for the ions' polarisation beyond it. The motion and its forces are only those within the cell. By the forces that set off that motion, the phonons' mean energy is 36 meV, and so the Huang–Rhys factor is 21. That makes the band 0.39 eV wide at half its height in the cold, and 0.50 eV at 300 K. The two states' parabolas cross 1.2 eV up, which is the classical barrier to capture without light. Any error in HSE06's gap passes into these energies. This capture is at the level (+1/0), 2.64 eV above the valence-band top and 1.41 eV below the conduction-band bottom. That isn't among the levels above, since the state at a charge of +1 misses being stable by 0.13 eV where it comes nearest. In that state, with one unpaired electron and 49% of the atoms' spin on three Bi, one O atom nearby moves 2.5 Å, into the empty site (so that the vacancy is then on that atom's site), and then has 2 Ta at 1.96 to 2.00 Å. Stiff modes rule the phonons' mean energy, so the Huang–Rhys factor is a lower bound. The hole is taken from its band's edge, though by this method it first traps itself in this crystal, by 0.60 eV, which would lower the zero-phonon line by as much. In our tests in GaN, this method's emission peaks were 0.15 to 0.9 eV too low.", "No run was made at a negative charge, since the search stops where PBEsol shows no level of the defect's own for more electrons, so such a state isn't ruled out.", "A separate search, for the crystal's neutral vacancies, which our DFT code relaxed from a learned potential's guesses, found this defect lower, with a formation energy at the valence-band top of 1.13 eV at a charge of 0, though perhaps on another site. So a stable charge or a level may be missing or wrong here.", "O₂ is taken as no richer than at 1000 K and 1 bar, and all else is at 0 K. With the Fermi level less than 1.72 eV above the valence-band top its energy is below zero, so it would form until it had pushed the Fermi level back.", "At a charge of +2 and 0 the vacancy has moved from the site that is named to a neighbouring one, which may be of another kind. Only the nearest neighbours are listed, so longer bonds may be left out. In such a compound of Bi and Ta, HSE06's gap may be too wide as well as too narrow, and the levels' depths err with it. The edges' error also passes into the formation energies of charged states, and of those with a shallow or localised carrier.", "The remaining notes are on the crystal's structure and ground state.", "The ground state's band edges weren't searched for again with spin–orbit coupling, so its gap with that may be too wide.", "Without spin–orbit coupling, a wide gap in r²SCAN of an oxide of Bi is typically within about 10% of the measured edge of absorption."]}, "run_times": {"this_property": ["Our DFT code, r²SCAN single point (34 atoms, 18 k-points): 9 s on 16 vCPUs (AMD EPYC).", "Our DFT code, HSE06 single point with band energies (34 atoms, 18 k-points, bands at 2 k-points): 4.4 min on 16 vCPUs (AMD EPYC).", "Our DFT code, r²SCAN single point with band energies (34 atoms, 48 k-points, bands at 4 k-points): 16 s on 16 vCPUs (AMD EPYC).", "Our DFT code, r²SCAN DFPT Γ-point phonons, permittivity and Born charges with their ground state (34 atoms, 18 k-points, further k-points of its own for the field's response): 2.5 min on 16 vCPUs (AMD EPYC).", "pydefect, finite-size charge corrections, 10 runs: 2 to 3 s each on 4 vCPUs (AMD EPYC), summing to 24 s.", "Its runs, timed or not, include those on the perfect crystal, and any on an element, but not those behind its hull of competing phases."]}}